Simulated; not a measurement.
{"formula": "LaHf5", "space_group": "P-62m", "property": "optical response and colour of a metal", "method": {"name": "r²SCAN", "program": "dft", "known_error": "In our tests on 21 metals, its reflectance near 633 nm missed the measured one by 4 percentage points in the median, but by 19 to 28 in copper, TiN and AuAl₂, and in an earlier test by 38 in VN."}, "notes": ["The spectrum is that of independent particles, without local fields or spin–orbit coupling. The free electrons' damping isn't calculated, but taken as 0.1 eV. The transitions between bands are smeared by 0.1 eV, and their lifetimes, which would smooth peaks and dips, are left out.", "A reflectance is a flat surface's at normal incidence, and the colour is that of its mirror reflection in daylight. They and ε are means over polarisations. The film is free-standing and has that mean ε, and the sunlight is AM1.5G. The sphere is far smaller than the wavelength, and a value for a range is a mean over photon energy.", "r²SCAN misplaces the f levels of La, so the transitions from or to them are unreliable.", "The lowest plasmon is taken as the first energy at which ε₁ rises through zero with an ε₂ under 2, or under 5 if that zero is sharp. The strongest peak of energy loss can lie far higher. Over 8 eV ε₁ often grazes zero, so the plasmon can be many eV wide, and another zero could have counted. Its energy hasn't been tested against measurement."], "structure": {"cell": {"a": 5.683, "c": 5.206}, "sites": [["La", "1a", 0, 0, 0], ["Hf", "2c", "1/3", "2/3", 0], ["Hf", "3g", 0.3661, 0, 0.5]], "relaxed_in": "r²SCAN", "starting_structure": "a calculated one from the Open Quantum Materials Database"}, "values": {"unscreened_plasma_energy_of_free_electrons_eV": 2.72, "least_unscreened_plasma_energy_over_polarisations_eV": 2.48, "polarisation_of_plasmon_and_onset": "across c", "lowest_plasmon_eV": 14.86, "interband_onset_eV": null, "reflectance_percent": {"450 nm": 58, "550 nm": 58, "633 nm": 59, "650 nm": 59}, "permittivity_at_633_nm": {"ε1": -1.0, "ε2": 27}, "interband_ε2": {"0.5 eV": 69, "0.75 eV": 63, "1 eV": 61, "1.25 eV": 42, "1.5 eV": 33, "2 eV": 26, "3 eV": 17, "5 eV": 6.1}, "plasmonic_quality_−ε1/ε2_at_633_nm": 0.04, "colour_CIELAB": {"L*": 81, "a*": 0, "b*": 0, "C*": 0}, "sunlight_absorbed_by_an_opaque_piece_percent": 38, "daylight_through_a_10_nm_film_percent": 18, "width_of_hyperbolic_range_eV": 0.0, "absorption_of_a_small_sphere_in_water_um2_per_um3": {"400 to 700 nm": 12, "700 to 1350 nm": 3.9}, "mean_interband_ε2_from_800_to_2500_nm": 54}, "ground_state": {"method": "r²SCAN", "program": "dft", "energy_above_hull_meV_per_atom": 160, "magnetic_order": "none"}, "notes_on_the_results": {"notes": ["The free electrons' plasma energy is 2.72 eV (2.8 across c and 2.5 along c). The plasmon is given for light polarised across c, where the crystal conducts best. That polarisation's ε₁ first rises through zero at 0.36 eV, but with an ε₂ of 62 that is too damped to count as a plasmon. The lowest zero that is sharp, or has little loss, is the plasmon at 14.86 eV.", "For light polarised across c, the ε₂ of the transitions between bands is already over 1 at 0.3 eV, the lowest energy that is looked at, so no onset is given. A clear window, in which it stays under 1 just above the plasmon, is looked for only where the plasmon lies under 5 eV.", "At 633 nm, by axis, ε is 0.66 + 29i across c and −4.4 + 22i along c.", "The absorption of a small sphere of it in water has no strong, clear peak between 0.5 and 5 eV, but rises to 88 μm² per μm³ by 5 eV. The sphere's plasmon needs ε₁ near −3.5 and a small ε₂.", "From 1.00 eV to 1.40 eV, ε₁ is negative for one polarisation and positive for another, and that is the widest of several such stretches. But to count as hyperbolic it has to be larger in size than ε₂ in both, and no such range is 0.05 eV wide. Within that stretch it comes nearest at 1.06 eV, where ε is 7.3 + 50i across c and −12 + 80i along c."]}, "run_times": {"this_property": ["r²SCAN single point with independent-particle optics (6 atoms, 576 k-points, 149 bands, k·p interpolation between the k-points): 4.7 min on 4 vCPUs (Intel Xeon)."]}}